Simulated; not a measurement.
{"formula": "K3HTe", "space_group": "Pm-3m", "property": "spin–orbit splittings at the band edges", "method": {"name": "r²SCAN with spin–orbit coupling", "program": "dft", "known_error": "In our tests on 11 semiconductors with no atom heavier than tellurium, r²SCAN's split-off energies were typically 5% under the measured ones (in Carrier and Wei, arXiv:cond-mat/0403409), while its gaps are usually too narrow, and its spin splittings have had only one test against measurement (Sakano et al., arXiv:1205.3005)."}, "notes": ["The bands, and so the gap, were made self-consistent with spin–orbit coupling, with no atom moved.", "The crystal has an inversion, which with time reversal keeps every level twofold, so no band's spins are split.", "The remaining notes are on the crystal's structure and ground state.", "The gap in r²SCAN+rVV10 is typically 20 to 30% too narrow, by our tests.", "With spin–orbit coupling a gap in r²SCAN+rVV10 is usually too narrow, so it needn't be nearer the real one than the gap without."], "structure": {"cell": {"a": 5.291}, "sites": [["K", "3c", 0, 0.5, 0.5], ["H", "1b", 0.5, 0.5, 0.5], ["Te", "1a", 0, 0, 0]], "relaxed_in": "r²SCAN+rVV10", "starting_structure": "a calculated one from the Alexandria database"}, "values": {"r²SCAN_gap_without_the_coupling_eV": 3.53, "r²SCAN_gap_with_the_coupling_eV": 3.31, "valence_top_at": "Γ", "conduction_bottom_at": "R", "valence_split_off_energy_eV": 0.68, "valence_spin_splitting_meV": 0, "valence_spin_splitting_coefficient_α_eV_Å": 0, "conduction_split_off_energy_eV": 0.005, "conduction_spin_splitting_meV": 0, "conduction_spin_splitting_coefficient_α_eV_Å": 0}, "ground_state": {"method": "r²SCAN+rVV10", "program": "dft", "energy_above_hull_meV_per_atom": 0, "magnetic_order": "none"}, "notes_on_the_results": {"notes": ["Without the coupling, the valence edge at Γ is a threefold level. With it, the edge there is fourfold, counting spins, and a twofold level lies 681 meV lower, which is the split-off energy.", "Without the coupling, the conduction edge at R is a threefold level. With it, the edge there is fourfold, counting spins, and a twofold level lies 4.7 meV higher, which is the split-off energy."]}, "run_times": {"this_property": ["r²SCAN single point, 2 runs (5 atoms): 3 s (256 k-points) and 4 s (54 k-points) on 4 vCPUs (AMD EPYC).", "r²SCAN single point with band energies, 2 runs (5 atoms, 54 k-points): 3 s (bands at 11 k-points) and 4 s (bands at 36 k-points) on 4 vCPUs (AMD EPYC).", "r²SCAN+SOC single point with band energies (5 atoms, 54 k-points, with a search for the band edges over many further k-points): 6 s on 16 vCPUs (AMD EPYC).", "Together these used 2.5 vCPU-minutes."]}}